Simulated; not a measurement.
{"formula": "ScZr6Rh2", "space_group": "C2/m", "property": "plasma frequency and Fermi velocity", "method": {"name": "r²SCAN", "program": "The DFT code and BoltzTraP2 26.3.1", "known_error": "In our tests on 28 metals, its plasma frequencies missed the measured ones by 13% in the median and were mostly too high, most of all in the magnets Fe and FeSn, at 1.7 and 2.6 times the measured."}, "notes": ["BoltzTraP2 interpolated the bands from 2235 irreducible k-points. The sums over the Fermi surface are at 300 K, without spin–orbit coupling. The plasma frequency is Drude's, unscreened. All electrons are taken to have one mean free path λ, which isn't calculated. Correlations that make electrons heavier are left out."], "values": {"plasma_frequency_eV": 3.19, "rms_fermi_velocity_1e5_m_per_s": 2.96, "resistivity_times_mean_free_path_1e-16_ohm_m2": 15.6, "lowest_plasma_frequency_eV": 2.45, "highest_plasma_frequency_eV": 4.15, "resistivity_times_mean_free_path_along_best_axis_1e-16_ohm_m2": 9.57, "resistivity_times_mean_free_path_along_worst_axis_1e-16_ohm_m2": 24.8}, "structure": {"cell": {"a": 10.994, "b": 3.399, "c": 10.453, "beta": 108.29}, "sites": [["Sc", "2a", 0, 0, 0], ["Zr", "4i", 0.0189, 0, 0.3239], ["Zr", "4i", 0.311, 0, 0.1227], ["Zr", "4i", 0.3267, 0, 0.4275], ["Rh", "4i", 0.3382, 0, 0.7831]], "relaxed_in": "r²SCAN", "starting_structure": "a calculated one from the Alexandria database"}, "ground_state": {"method": "r²SCAN", "program": "dft", "energy_above_hull_meV_per_atom": 52, "magnetic_order": "none"}, "notes_on_the_results": {"notes": ["The plasma frequency is 4.15 eV along b, 2.71 at 8° from the normal to the bc plane and 2.45 at 8° from c, with a root mean square of 3.19. On their own k-mesh, these sums have 0.92 states per eV and atom at the Fermi level.", "The resistivity times λ is 9.57 × 10⁻¹⁶ Ω m² along b, 20.9 normal to the bc plane and 24.8 along c, with a harmonic mean of 15.6."]}, "run_times": {"this_property": ["r²SCAN single point with band energies, 8 runs (9 atoms, 240 k-points): from 12 s (bands at 121 k-points) to 45 s (bands at 1,118 k-points) on 16 vCPUs (AMD EPYC), summing to 3.2 min.", "BoltzTraP2, band interpolation and Boltzmann transport, 4 runs (9 atoms, 9 bands): from 4 s (121 irreducible k-points) to 23 s (2,235 irreducible k-points) on 4 vCPUs (AMD EPYC), summing to 37 s.", "Together these used 54 vCPU-minutes."]}}